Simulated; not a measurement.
{"formula": "NaLa3SiS7", "space_group": "P6_3", "property": "spin–orbit splittings at the band edges", "method": {"name": "r²SCAN with spin–orbit coupling", "program": "dft", "known_error": "In our tests on 11 semiconductors with no atom heavier than tellurium, r²SCAN's split-off energies were typically 5% under the measured ones (in Carrier and Wei, arXiv:cond-mat/0403409), while its gaps are usually too narrow, and its spin splittings have had only one test against measurement (Sakano et al., arXiv:1205.3005)."}, "notes": ["The bands, and so the gap, were made self-consistent with spin–orbit coupling, with no atom moved.", "The remaining notes are on the crystal's structure and ground state.", "The gap in r²SCAN is typically 20 to 30% too narrow, by our tests."], "structure": {"cell": {"a": 10.471, "c": 5.823}, "sites": [["Na", "2a", 0, 0, 0], ["La", "6c", 0.1217, 0.3603, 0.2373], ["Si", "2b", "1/3", "2/3", 0.6496], ["S", "2b", "1/3", "2/3", 0.0107], ["S", "6c", 0.0838, 0.2538, 0.751], ["S", "6c", 0.1191, 0.5943, 0.5089]], "relaxed_in": "r²SCAN", "starting_structure": "a guess, made by putting other elements into another crystal's structure, and relaxing or resizing it with learned potentials"}, "values": {"r²SCAN_gap_without_the_coupling_eV": 2.4, "r²SCAN_gap_with_the_coupling_eV": 2.37, "valence_top_at": "Γ", "conduction_bottom_at": "K", "valence_split_off_energy_eV": 0.14, "valence_spin_splitting_meV": 0, "valence_spin_splitting_coefficient_α_eV_Å": 0.07, "conduction_spin_splitting_meV": 0}, "ground_state": {"method": "r²SCAN", "program": "dft", "energy_above_hull_meV_per_atom": 0, "magnetic_order": "none"}, "notes_on_the_results": {"notes": ["Without the coupling, the valence edge at Γ has three levels within 54 meV. With it, the second pair of levels there lies 45 meV lower than the first, and the third 165 meV lower. That fits one threefold level which the crystal field has split, with a split-off energy of 136 meV, though the levels' orbitals weren't examined.", "Without the coupling, the conduction edge isn't a threefold level that lies clear of the other bands, so it gets no split-off energy.", "Spins at the valence edge: the band's two branches lie within 1 meV of each other. Near Γ they part by 2αk, with a linear coefficient α of 0.07 eV Å in every direction. The spins point towards the point or away from it, in a radial pattern, one way where k lies along [0 0 1] and the other way where it lies across that. Their component along any one axis makes up at most 40% of their squared length, with each direction of k weighted by its splitting squared. But the spin–orbit field that splits the branches keeps less to one axis than the spins do, since they follow it more fully along some axes than along others. The field's share, which is the largest α² over the sum of α² along α's three principal axes, is 35%, and counts as the overall share. Rashba's pattern makes up 1% of the spins' squared length, with the same weights.", "Spins at the conduction edge: the band's two branches lie within 1 meV of each other. The edge is a valley away from the k-points at which time reversal makes them meet, so it has no linear coefficient."]}, "run_times": {"this_property": ["r²SCAN+SOC single point with band energies (24 atoms, 36 k-points, with a search for the band edges over many further k-points): 5.0 min on 16 vCPUs (Intel Xeon)."]}}